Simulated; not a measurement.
{"formula": "SiO2", "space_group": "Cmcm", "property": "relaxed structure and formation energy", "method": {"name": "r²SCAN", "program": "dft", "known_error": "On oxides and halides in our tests, it missed measured formation enthalpies by 0.07 eV per atom and volumes by 1% on average. Its competing phases and elements may have used any of our builds. Put on one zero, their energies agreed within 0.13 meV per atom in nine of ten, but about one magnetic run in fifty ended in another state."}, "notes": ["A learned potential took the relaxation's first steps, and DFT finished it. No distortion of lower symmetry was looked for, except any that an order of spins or orbitals brings, so the crystal may be unstable against one.", "The hull is built from a list of measured and predicted phases of these elements, in the same method. Most of those were relaxed by a learned potential and then loosely by DFT, which in a few left the potential's cell as it was.", "A label such as Si1 counts that element's sites, in the structure's order.", "The formation energy is relative to diamond Si and O₂ molecules.", "The gap in r²SCAN is typically 20 to 30% too narrow, by our tests."], "values": {"formation_energy_eV_per_atom": -2.985, "energy_above_hull_meV_per_atom": 36, "cohesive_energy_eV_per_atom": 6.43, "band_gap_eV": 6.28, "gap_is_direct": true, "least_direct_gap_eV": 6.28, "density_g_per_cm3": 1.81, "volume_Å3_per_atom": 18.4, "magnetic_order": "none", "dimensions_of_bonding": 3, "is_polar": false, "nearest_neighbours_Å": {"Si–O": 1.6}, "neighbours": {"Si1, Si2 and Si3": "4 O at 1.60 to 1.63 Å [SiO₄ tetrahedron, angles 102 to 117°]", "Si4": "4 O at 1.60 Å [SiO₄ tetrahedron]", "O1, O3, O6 and O7": "2 Si at 1.60 to 1.63 Å (156 to 180° apart)", "O2, O4, O5 and O8": "2 Si at 1.60 to 1.63 Å (146 to 151° apart)"}, "shortest_distances_of_other_pairs_Å": {"Si–Si": 3.09}, "lowest_mixture_of_other_formulas": [{"formula": "Si6O13", "space_group": "C2/m", "share_of_atoms": 0.745, "formation_energy_eV_per_atom": -2.693, "structure_is_from": "the Materials Project"}, {"formula": "Si5O8", "space_group": "P1", "share_of_atoms": 0.255, "formation_energy_eV_per_atom": -2.453, "structure_is_from": "the Materials Project"}], "energy_above_that_mixture_meV_per_atom": -353}, "measured": ["Measured on SiO2 (phase not stated): band gap 9.0 eV (indirect).", "Measured on SiO2 (amorphous, fused silica): band gap 9.0 eV (298 K).", "Measured on SiO2 (phase not stated): cohesive energy 6.43 eV per atom (heats of formation).", "Measured on SiO2 (α-quartz, P3121): cohesive energy 6.3861 eV per atom (0 K).", "Measured on SiO2 (α-quartz, P3121): cohesive energy 1857 kJ/mol (298 K, atomisation enthalpy at 25 °C).", "Measured on SiO2 (α tridymite, C2/c): density 2270 kg/m³.", "Measured on SiO2 (hexagonal): density 2650 kg/m³ (298 K).", "Measured on SiO2 (low quartz (α-quartz), P3121): formation enthalpy -910.9 kJ/mol, or -3.147 eV/atom (298 K).", "Measured on SiO2 (alpha, P3121): formation enthalpy -910.94 kJ/mol (298 K).", "Measured on SiO2 (phase not stated): formation enthalpy -910.9 kJ/mol (298.15 K, solid).", "Measured on SiO2 (P42/mnm): optical gap 8.75 eV (single crystal, 290 K, optical absorption threshold).", "Measured on SiO2 (P3121): volume 12.56 Å³/atom (diffraction).", "Measured on SiO2 (P3221): volume 12.58 Å³/atom (298 K, diffraction).", "Measured on SiO2 (P3121): volume 12.62 Å³/atom (diffraction)."], "structure": {"cell": {"a": 7.507, "b": 18.889, "c": 14.011}, "sites": [["Si", "4c", 0, 0.1402, 0.25], ["Si", "8f", 0, 0.0796, 0.0401], ["Si", "8g", 0.2062, 0.7632, 0.25], ["Si", "16h", 0.2057, 0.3238, 0.05], ["O", "4a", 0, 0, 0], ["O", "4c", 0, 0.7385, 0.25], ["O", "8d", 0.25, 0.25, 0], ["O", "8f", 0, 0.0896, 0.1558], ["O", "8f", 0, 0.3445, 0.0365], ["O", "8g", 0.1737, 0.1917, 0.25], ["O", "16h", 0.1778, 0.1153, 0.5018], ["O", "16h", 0.2475, 0.1858, 0.6609]], "relaxed_in": "r²SCAN", "before_relaxation": {"source": "a calculated one from the Materials Project", "space_group": "Cmcm", "cell": {"a": 7.505, "b": 18.87, "c": 14.013}, "sites": [["Si", "4c", 0, 0.1399, 0.25], ["Si", "8f", 0, 0.0795, 0.0402], ["Si", "8g", 0.2058, 0.7629, 0.25], ["Si", "16h", 0.2059, 0.3238, 0.0502], ["O", "4a", 0, 0, 0], ["O", "4c", 0, 0.7378, 0.25], ["O", "8d", 0.25, 0.25, 0], ["O", "8f", 0, 0.0893, 0.1559], ["O", "8f", 0, 0.3444, 0.0372], ["O", "8g", 0.1736, 0.1916, 0.25], ["O", "16h", 0.1778, 0.1153, 0.5017], ["O", "16h", 0.2463, 0.186, 0.6609]]}}, "notes_on_the_results": {"notes": ["Through its 4 O, each Si shares corners with 4 Si (Si–O–Si 146 to 180°).", "The crystal lies 36 meV per atom above another structure of this formula, a measured one (COD 9005017) in space group P3_221. That structure has a formation energy of −3.021 eV per atom and 12.6 Å³ per atom, and is listed with 9 atoms in its primitive cell. On its own mesh of k-points, that structure's gap is 6.6 eV in r²SCAN.", "No moments survive from a start with parallel spins.", "The band gap is direct, at Γ."]}, "run_times": {"relaxation_and_ground_state": ["The learned potential PET-MAD, first guess at the structure, which DFT may not use (54 atoms): 22 s on 4 vCPUs (AMD EPYC).", "r²SCAN single point, 2 runs (54 atoms): 18 s (12 k-points, spin-polarised) and 24 s (48 k-points) on 16 vCPUs (AMD EPYC).", "r²SCAN relaxation (54 atoms, 12 k-points, 5 steps): 17 s on 16 vCPUs (AMD EPYC).", "r²SCAN single point with band energies, 2 runs (54 atoms, 12 k-points): 12 s (bands at 5 k-points) and 36 s (bands at 44 k-points) on 16 vCPUs (AMD EPYC).", "Together these used 30 vCPU-minutes."]}}